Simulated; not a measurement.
{"formula": "HgNpCl3", "space_group": "P-1", "property": "relaxed structure and formation energy", "method": {"name": "r²SCAN+rVV10", "program": "dft", "known_error": "On compounds of Pa to Cm in our tests, with or without rVV10, it missed over 50 measured formation enthalpies by 0.07 to 0.08 eV per atom and 147 volumes by 2.2% on average."}, "notes": ["DFT took every step of the relaxation. No distortion of lower symmetry was looked for, except any that an order of spins or orbitals brings, so the crystal may be unstable against one.", "The values with spin–orbit coupling rest on a further run, with no atom moved and the spins started along c. All the others leave it out. With Pa to Cm we haven't tested the coupling's effect on the formation energy against measurement, and it can differ much between functionals and between programs.", "The hull is built from a list of measured and predicted phases of these elements, in the same method. Most of those were relaxed by a learned potential and then loosely by DFT, which in a few left the potential's cell as it was.", "In our tests the cohesive energies of Th to Cm missed by up to 1 eV per atom.", "A label such as Cl1 counts that element's sites, in the structure's order.", "Our list of phases has no other structure of this formula, so none was compared.", "A partly filled 5f shell has several states in r²SCAN, and a calculation can end in one that is up to 0.1 eV per atom above the lowest, with another gap and another ranking of the magnetic orders.", "The moments on neptunium are the spins alone, without the orbital moment, which opposes the spin and is usually as large or larger. The real moments on neptunium, and their order, may be quite different, or they may vanish.", "Neptunium has no stable isotope, so this crystal is radioactive.", "Its gap is called direct or indirect in the zone of the magnetic cell, which is twice as large as the crystal's primitive cell and folds its bands. r²SCAN puts the filled 5f levels of neptunium too high and the empty ones too low, so the real gap may be much wider than r²SCAN's, as it was by 1.5 to 2 eV in our tests of three dioxides.", "With spin–orbit coupling a gap in r²SCAN+rVV10 is usually too narrow, so it needn't be nearer the real one than the gap without.", "r²SCAN+rVV10 can choose the wrong magnetic order, or give one to a crystal that really has none."], "caution": "Some of these results are doubtful; see the notes after them.", "values": {"formation_energy_eV_per_atom": -1.865, "energy_above_hull_meV_per_atom": 161, "cohesive_energy_eV_per_atom": 3.78, "band_gap_eV": 1.82, "gap_is_direct": false, "least_direct_gap_eV": 1.85, "density_g_per_cm3": 6.06, "volume_Å3_per_atom": 29.81, "magnetic_order": "antiferromagnetic", "kind_of_order_is_decided_in_this_method": true, "net_moment_μB_per_formula_unit": 0.0, "formation_energy_with_spin_orbit_eV_per_atom": -1.803, "band_gap_with_spin_orbit_eV": 1.6, "dimensions_of_bonding": 3, "is_polar": false, "nearest_neighbours_Å": {"Np–Cl": 2.72, "Hg–Np": 3.34}, "neighbours": {"Hg": "1 Np at 3.34 Å and 1 Hg at 3.40 Å", "Np": "6 Cl at 2.72 to 2.80 Å and 1 Hg at 3.34 Å [distorted NpCl₆ trigonal prism]", "Cl1": "2 Np at 2.75 and 2.80 Å (103° apart)", "Cl2": "2 Np at 2.73 and 2.78 Å (100° apart)", "Cl3": "2 Np at 2.72 and 2.79 Å (103° apart)"}, "lowest_mixture_of_other_formulas": [{"formula": "NpCl3", "space_group": "P6_3/m", "share_of_atoms": 0.8, "formation_energy_eV_per_atom": -2.533, "structure_is_from": "the Materials Project"}, {"formula": "Hg", "share_of_atoms": 0.2}], "energy_above_that_mixture_meV_per_atom": 161}, "structure": {"cell": {"a": 6.952, "b": 7.214, "c": 7.909, "alpha": 86.68, "beta": 124.12, "gamma": 112.12}, "sites": [["Hg", "2i", 0.2435, 0.4814, 0.0115], ["Np", "2i", 0.1497, 0.8113, 0.4644], ["Cl", "2i", 0.2315, 0.4616, 0.4992], ["Cl", "2i", 0.2319, 0.0504, 0.7727], ["Cl", "2i", 0.321, 0.0339, 0.249]], "relaxed_in": "r²SCAN+rVV10", "before_relaxation": {"source": "a calculated one from the Alexandria database", "space_group": "P-1", "cell": {"a": 7.147, "b": 7.187, "c": 10.672, "alpha": 90.28, "beta": 109.14, "gamma": 119.67}, "sites": [["Hg", "2i", 0.205, 0.3974, 0.0127], ["Np", "2i", 0.1659, 0.832, 0.4986], ["Cl", "2i", 0.0342, 0.448, 0.3492], ["Cl", "2i", 0.231, 0.179, 0.6524], ["Cl", "2i", 0.3996, 0.0784, 0.3464]]}}, "notes_on_the_results": {"notes": ["The crystal's relaxation moved far from the starting structure.", "Through its 6 Cl, Np shares edges with 3 Np. That count leaves out Hg.", "The crystal's strongest bonds, judged by their lengths, formed layers before its relaxation, and now form a three-dimensional network. A bond that joins them, Hg–Np, has shortened from 5.06 to 3.34 Å.", "The formation energy is relative to solid Hg, α-Np and Cl₂ molecules."]}, "run_times": {"relaxation_and_ground_state": ["The learned potential PET-OMat, first guess at the structure, which DFT may not use (10 atoms): 7 s on 4 vCPUs (AMD EPYC).", "r²SCAN+rVV10 single point, 52 runs (spin-polarised): from 22 s (10 atoms, 36 k-points, light settings) to 25 min (20 atoms, 72 k-points) on 16 vCPUs, summing to 3.5 h.", "r²SCAN+rVV10 relaxation, with its SCF unconverged, 10 runs (spin-polarised): from 56 s (10 atoms, 3×3×3 k-mesh) to 8.0 min (20 atoms, 72 k-points) on 16 vCPUs (Intel Xeon), summing to 36 min.", "r²SCAN+rVV10 relaxation, unconverged (10 atoms, 24 k-points, spin-polarised, 30 steps): 43 min on 16 vCPUs (Intel Xeon).", "r²SCAN+rVV10 relaxation, 5 runs (10 atoms, spin-polarised): from 2.5 min (3×3×3 k-mesh, 2 steps) to 30 min (18 k-points, 29 steps) on 16 vCPUs (Intel Xeon), summing to 64 min.", "r²SCAN+rVV10 relaxation, 6 runs (spin-polarised): from 5.2 min (10 atoms, 150 k-points, 2 steps) to 21 min (20 atoms, 72 k-points, 3 steps) on 32 vCPUs (Intel Xeon), summing to 83 min.", "r²SCAN+rVV10 single point, with its SCF unconverged (20 atoms, 24 k-points, spin-polarised, light settings): 2.6 min on 16 vCPUs (Intel Xeon).", "r²SCAN+rVV10 single point with band energies, 3 runs (20 atoms, spin-polarised): from 10 min (12 k-points, bands at 15 k-points) to 28 min (72 k-points, bands at 82 k-points) on 16 vCPUs (Intel Xeon), summing to 65 min.", "r²SCAN+rVV10+SOC single point with band energies, 2 runs (20 atoms, 12 k-points): 7.5 min (bands at 15 k-points) and 76 min (with a search for the band edges over many further k-points) on 16 vCPUs.", "Together these used 178 vCPU-hours."]}}